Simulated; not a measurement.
{"formula": "Pd8SbSe2", "space_group": "C2/m", "property": "plasma frequency and Fermi velocity", "method": {"name": "r²SCAN", "program": "The DFT code and BoltzTraP2 26.3.1", "known_error": "In our tests on 28 metals, its plasma frequencies missed the measured ones by 13% in the median and were mostly too high, most of all in the magnets Fe and FeSn, at 1.7 and 2.6 times the measured."}, "notes": ["BoltzTraP2 interpolated the bands from 952 irreducible k-points. The sums over the Fermi surface are at 300 K, without spin–orbit coupling. The plasma frequency is Drude's, unscreened. All electrons are taken to have one mean free path λ, which isn't calculated. Correlations that make electrons heavier are left out."], "values": {"plasma_frequency_eV": 3.06, "rms_fermi_velocity_1e5_m_per_s": 3.6, "resistivity_times_mean_free_path_1e-16_ohm_m2": 20.4, "lowest_plasma_frequency_eV": 2.63, "highest_plasma_frequency_eV": 3.42, "resistivity_times_mean_free_path_along_best_axis_1e-16_ohm_m2": 16.8, "resistivity_times_mean_free_path_along_worst_axis_1e-16_ohm_m2": 25.7}, "structure": {"cell": {"a": 14.956, "b": 4.078, "c": 6.249, "beta": 109.43}, "sites": [["Pd", "4i", 0.0908, 0, 0.46], ["Pd", "4i", 0.1808, 0, 0.9434], ["Pd", "4i", 0.3635, 0, 0.7966], ["Pd", "4i", 0.4593, 0, 0.2615], ["Sb", "2a", 0, 0, 0], ["Se", "4i", 0.3092, 0, 0.3437]], "relaxed_in": "r²SCAN", "starting_structure": "a calculated one from the Alexandria database"}, "ground_state": {"method": "r²SCAN", "program": "dft", "energy_above_hull_meV_per_atom": 59, "magnetic_order": "none"}, "notes_on_the_results": {"notes": ["The plasma frequency is 3.42 eV at 6° from the normal to the ab plane, 3.07 along b and 2.63 at 6° from a, with a root mean square of 3.06. On their own k-mesh, these sums have 0.45 states per eV and atom at the Fermi level.", "The resistivity times λ is 16.8 × 10⁻¹⁶ Ω m² at 2° from the normal to the ab plane, 20.6 along b and 25.7 at 2° from a, with a harmonic mean of 20.4."]}, "run_times": {"this_property": ["r²SCAN single point with band energies, 5 runs (11 atoms, 288 k-points): from 9 s (bands at 128 k-points) to 68 s (bands at 952 k-points) on 16 vCPUs, summing to 3.0 min.", "BoltzTraP2, band interpolation and Boltzmann transport, 3 runs (11 atoms, 7 bands): from 3 s (128 irreducible k-points) to 5 s (952 irreducible k-points) on 4 vCPUs (Intel Xeon), summing to 11 s.", "Together these used 49 vCPU-minutes."]}}